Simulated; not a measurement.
{"formula": "Fr2PaCl6", "space_group": "P-3m1", "property": "electric field gradients and quadrupole couplings", "method": {"name": "r²SCAN+rVV10", "program": "dft", "known_error": "In our tests on 74 crystals, none a known magnet or with a U, 83 quadrupole couplings lay typically 10% from the measured ones, but small ones can be far off, and in four salts with nearly degenerate d orbitals Fe's Mössbauer splittings were mostly 1.6 to 3 times too large."}, "notes": ["The gradients are for atoms at rest. Vzz is the tensor's principal value of largest size. A coupling is the size of eQVzz/h, for the isotope's tabulated quadrupole moment Q (Stone, IAEA, INDC(NDS)-0833, 2021).", "Spin–orbit coupling is left out, which can move the gradients at and beside Pa. In our tests it moved some heavy elements' by next to nothing, and Bi's in Bi₂Se₃ by over half.", "We haven't compared a gradient at Fr with measurement, so the known error doesn't cover it.", "The gradients are those of the magnetic state, whose order, uneven filling of the orbitals or slight distortion can give a site a gradient or an asymmetry that the structure's symmetry forbids. Where it makes a site's atoms differ, the largest is given. An NQR line leaves out the hyperfine field of that order, which would split it.", "The remaining notes are on the crystal's structure and ground state.", "Nearly all the compounds of Fr from which the hull is built are copies of like elements' compounds, so a missing competing phase is likelier than usual.", "Few compounds of Pa have been made, so a missing competing phase is likelier than usual.", "A partly filled 5f shell has several states in r²SCAN, and a calculation can end in one that is up to 0.1 eV per atom above the lowest, with another gap and another ranking of the magnetic orders.", "r²SCAN puts the filled 5f levels of protactinium too high and the empty ones too low, so the real gap may be much wider than r²SCAN's, as it was by 1.5 to 2 eV in our tests of three dioxides.", "With spin–orbit coupling a gap in r²SCAN+rVV10 is usually too narrow, so it needn't be nearer the real one than the gap without.", "r²SCAN+rVV10 can choose the wrong magnetic order, or give one to a crystal that really has none."], "caution": "The crystal's structure or ground state is in some doubt; see the notes after the results.", "structure": {"cell": {"a": 7.545, "c": 6.057}, "sites": [["Fr", "2d", "1/3", "2/3", 0.2651], ["Pa", "1a", 0, 0, 0], ["Cl", "6i", 0.1685, 0.8315, 0.7577]], "relaxed_in": "r²SCAN+rVV10", "starting_structure": "a guess, made by putting other elements into another crystal's structure, with its cell estimated from like compounds, by learned potentials and a fit to DFT's volumes"}, "values": {"sites": {"Fr": {"Vzz_1e21_V_per_m2": -2.2, "asymmetry": 0.0}, "Pa": {"Vzz_1e21_V_per_m2": null}, "Cl": {"Vzz_1e21_V_per_m2": 2.76, "asymmetry": 0.5, "Vzz_axis": "towards a neighbouring Pa", "isotope": "35Cl", "quadrupole_coupling_size_MHz": 5.45, "highest_NQR_line_MHz": 2.84}}}, "ground_state": {"method": "r²SCAN+rVV10", "program": "dft", "energy_above_hull_meV_per_atom": 0, "magnetic_order": "ferromagnetic", "kind_of_order_is_decided_in_this_method": false}, "notes_on_the_results": {"notes": ["In 10²¹ V/m², Vzz comes out as +7.73 (asymmetry 0.00) at Pa. That isn't given as a value, since the f shell may be partly filled, and this calculation can't be relied on for which of its orbitals are filled.", "By Löwdin's projections, Cl's p orbital along the axis of Vzz holds 1.76 electrons, and the two across it 1.85 each on average. These counts move charge from anions to cations, so they compare only between sites with like neighbours, and to about 0.03 electron. In our tests an imbalance of under 0.2 electron followed the gradient poorly.", "The remaining notes are on the crystal's structure and ground state.", "The ground state's moments on protactinium are the spins alone, without the orbital moments that spin–orbit coupling brings. The real moments on protactinium, and their order, may be quite different, or they may vanish.", "The magnetic order is undecided, since the lowest states are too close to rank with confidence."]}, "run_times": {"this_property": ["r²SCAN+rVV10 single point with electric field gradients (9 atoms, 180 k-points, spin-polarised): 13 s on 16 vCPUs (AMD EPYC).", "r²SCAN+rVV10 single point (9 atoms, 180 k-points, spin-polarised): 26 s on 16 vCPUs (Intel Xeon).", "Together these used 10 vCPU-minutes."]}}